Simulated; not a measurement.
{"formula": "HfB2", "space_group": "P6/mmm", "property": "a first look at the mean thermal expansion and, from orthorhombic up, each axis's", "method": {"name": "quasi-harmonic phonons in a learned potential, starting from the crystal as relaxed in r²SCAN", "program": "the learned potential PET-MAD", "settings": {"potential": "PET-MAD"}, "run_in": "PET-MAD", "by_quantity": ["bulk modulus: PET-MAD, Reuss's bound at 300 K, on a structure that the potential relaxed and DFT didn't", "Grüneisen parameter: PET-MAD, quasi-harmonic to first order, on a structure that the potential relaxed and DFT didn't, at 300 K", "heat capacity: PET-MAD, quasi-harmonic to first order, at constant pressure, on a structure that the potential relaxed and DFT didn't, at 300 K", "linear thermal expansion: PET-MAD, quasi-harmonic to first order, on a structure that the potential relaxed and DFT didn't, at 300 K; a mean over directions", "mean linear thermal expansion: PET-MAD, quasi-harmonic to first order, on a structure that the potential relaxed and DFT didn't; a mean over directions"], "in_general": "The potential, not DFT, relaxes the crystal, whose phonons are calculated with it pulled and pushed. Grüneisen's relation gives the expansion, at the volume of 0 K. A potential's phonons can change erratically with strain. Which axis expands most is often wrong. The potential gives the forces and stresses. Our own scripts relax the crystal and take its compliance and force constants by finite differences, phonopy interpolates those, and the scripts sum over the modes.", "caveats": ["This first-order formula was chosen here over the full quasi-harmonic one because it matched measured expansions better, and this crystal may have been among those compared."]}, "caution": "Some of these results are doubtful; see the notes after them.", "values": {"mean_linear_thermal_expansion_at_300_K_by_a_learned_potential_in_10⁻⁶/K": 10.8, "mean_linear_thermal_expansion_from_300_to_1000_K_by_a_learned_potential_in_10⁻⁶/K": 13.8, "mean_Grüneisen_parameter_at_300_K_by_a_learned_potential": 1.99, "thermal_pressure_coefficient_at_300_K_by_a_learned_potential_in_MPa/K": 5.72, "Reuss_bulk_modulus_at_300_K_by_a_learned_potential_in_GPa": "171.1 (and 191.7 at 0 K without vibrations)", "heat_capacity_at_constant_pressure_at_300_K_by_a_learned_potential_in_J/(K·mol_of_atoms)": 17.4, "thermal_expansion_along_a_at_300_K_by_a_learned_potential_in_10⁻⁶/K": 9.7, "thermal_expansion_along_b_at_300_K_by_a_learned_potential_in_10⁻⁶/K": 9.7, "thermal_expansion_along_c_at_300_K_by_a_learned_potential_in_10⁻⁶/K": 12.8}, "structure": {"cell": {"a": 3.136, "c": 3.479}, "sites": [["Hf", "1a", 0, 0, 0], ["B", "2d", "1/3", "2/3", 0.5]], "relaxed_in": "r²SCAN", "starting_structure": "a measured one from the Crystallography Open Database"}, "notes_on_the_results": {"notes": ["Thermal expansion, quasi-harmonic to first order, in the learned potential PET-MAD, which learned r²SCAN. The potential itself relaxed the crystal, to 9.77 Å³ per atom, and every value here is for that structure, which DFT didn't relax. The phonons are on a dense mesh, with the crystal pulled and pushed a little. The axes are those of its cell in P6/mmm, with a = 3.12 and c = 3.48 Å. The values along them are very unsure: the length of our pulls alone can part two equivalent directions by 10 × 10⁻⁶/K, as it did when hcp Zr was treated as orthorhombic. It leaves out electrons, spins, defects, melting and other changes of phase, and any anharmonicity beyond the modes' shift with strain.", "At 300 K the mean linear coefficient is 10.8 × 10⁻⁶/K: 9.7 across c and 12.8 along c. The mean coefficient is 4.2 at 100 K, 7.9 at 200 K, 12.4 at 400 K, 13.4 at 500 K, 14.4 at 700 K and 15.0 at 1000 K, and averages 13.8 from 300 to 1000 K. The modes and the stiffness are kept as at 0 K, so a real crystal's coefficient usually rises further when hot.", "At 300 K the coefficient is the mean Grüneisen parameter, 1.99, times the heat capacity, 2.87 J/(K cm³), over three times the bulk modulus, 176.8 GPa by Reuss's bound, all at the volume that zero-point motion gives at 0 K. The first two multiply to the thermal pressure coefficient, by which the pressure rises at fixed volume: 5.72 MPa/K.", "The lowest third of the modes, at 148 cm⁻¹ on average and with 98% of their kinetic energy on Hf, have a Grüneisen parameter of 2.17, and add 5.5 × 10⁻⁶/K to the mean coefficient. For the middle third (499 cm⁻¹, 99% on B) those are 1.62 and 2.7, and for the highest (657 cm⁻¹, 100% on B) 2.14 and 2.6.", "If the cell were held, the thermal pressure would grow by 5.34 across c and 6.55 along c, in MPa/K. The compliances that turn that into strain, at the volume of 0 K, are S₁₁ + S₁₂ = 2.50, S₁₃ = −0.55 and S₃₃ = 2.85 per TPa.", "Zero-point motion changes the static crystal's volume by +1.40%, and warming to 300 K by a further +0.52%. That takes the bulk modulus from the static crystal's 191.7 GPa to 171.1. The heat capacity at 300 K is 17.1 J/(K·mol of atoms) at constant volume, and 17.4 at constant pressure."], "on_the_method": {"caveats": ["The phonons are on a dense mesh, with the crystal pulled and pushed a little. The axes are those of its cell in P6/mmm, with a = 3.12 and c = 3.48 Å. The values along them are very unsure: the length of our pulls alone can part two equivalent directions by 10 × 10⁻⁶/K, as it did when hcp Zr was treated as orthorhombic. It leaves out electrons, spins, defects, melting and other changes of phase, and any anharmonicity beyond the modes' shift with strain."]}}, "run_times": {"this_calculation": ["The learned potential PET-MAD, relaxation (3 atoms): 14 s on 4 vCPUs (Intel Xeon).", "The learned potential PET-MAD, relaxation, and quasi-harmonic phonons in supercells (3-atom unit cell): 63 s on 4 vCPUs (AMD EPYC).", "Together these used 5.1 vCPU-minutes."]}}